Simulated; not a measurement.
{"title": "H₂(g) + CH₃* → H* + CH₄(g), at a surface In atom on InP(001)-2×4 with mixed dimers", "sort": "exchange with a surface group", "process": "epitaxy on InP from the vapour, or its doping, pretreatment or contamination", "equation": "H₂(g) + CH₃* → H* + CH₄(g)", "surface": "InP(001)-2×4 with mixed dimers: one In–P dimer on a whole layer of paired In atoms. It is clean but for the reacting site. The site is the two atoms of one dimer (In and P), of which the first bears CH₃ and the second H. The step takes place at the first of those two atoms. In the equation, * marks a group on the surface.", "molecules": ["hydrogen"], "series": [{"series": "exchange with a surface group, as the reaction changes (crystal: InP; face: (001)-2×4 with mixed dimers; cover of the other sites: none; other atom's group: H; at a surface In atom)", "what_changes": "the reaction", "here": "H₂(g) + CH₃* → H* + CH₄(g)"}, {"series": "exchange with a surface group, as the crystal changes (reaction: H₂(g) + CH₃* → H* + CH₄(g); face: (001)-2×4 with mixed dimers; cover of the other sites: none; other atom's group: H)", "what_changes": "the crystal", "here": "InP, at a surface In atom"}, {"series": "exchange with a surface group, as the face changes (reaction: H₂(g) + CH₃* → H* + CH₄(g); crystal: InP; cover of the other sites: none; other atom's group: H; at a surface In atom)", "what_changes": "the face", "here": "(001)-2×4 with mixed dimers"}], "method": {"slab": "The slab has 7 atomic layers, and was built at the bulk's r²SCAN+rVV10 lattice constants. Its lowest two layers are held, as is the underside's ending of H on three dangling bonds in four. The top's reconstruction and cover were chosen, and weren't tested against others. For this record DFT relaxed all but the 56 held atoms of the slab's 129 (In₅₀P₅₀CH₂₈), in a periodic cell of 16.65 by 16.65 Å at 90° (2.77 nm²) that is 27.5 Å high.", "dft": "Plane-wave PAW DFT in our DFT code, with a cutoff of 510 eV (around which the plane waves fade out), the single k-point (0.25, 0.25), Gaussian smearing of 0.02 eV and a dipole correction. Each gas is one molecule in a box, at the same cutoff. Structures were converged on r²SCAN+rVV10's own forces, to 0.03 eV/Å unless a doubt says otherwise, by our optimiser, in which a learned potential only chooses the next point. Each energy is then a single point with a search for lower electronic states, magnetic ones included. The values in HSE06-D3(BJ), rev-vdW-DF2, RPBE and ωB97M-V are such single points on r²SCAN+rVV10's structures, and not those methods' own minima or saddles. RPBE has no dispersion term, so can put a state that dispersion binds, as it does a large adsorbed molecule, far too high.", "search": "Paths were searched with the potential PET-MAD (PET-MAD-S 1.6, learned from r²SCAN without spin), with D3(BJ) added. From 1 choice of reacting atoms it relaxed 112 poses with the bonds half made, tried to climb from 16 of them to saddles, and drove the bonds from 10 other starts, and found 24 paths, repeats included. 4 of the lowest paths were then tried in DFT. The record gives one that runs downhill from the gas if there is one, and otherwise the lowest, preferring those without side reactions. Each saddle has a negative curvature in DFT, and was followed down on both sides. A lower path, or another reaction altogether, may exist. Any barrier between the gas and the path's start wasn't searched for in DFT.", "zero_point_terms": "They are harmonic, from the vibrations of 11 atoms at and around the reacting bonds, with all the others held. Each is for r²SCAN+rVV10's own states, and needn't suit a method whose value is between others.", "warnings": "The optimiser's points go through the program's interface for dynamics, which can warn of a trajectory's energy whenever the search jumps to an unrelated structure. A real change of electronic state at a given structure shows against its single point, and is then listed as a doubt."}, "known_errors": ["This sort of step hasn't been checked against measurements. Where 17 of our saddles' energies from the gas were set against experiments, mostly for small molecules on silicon and metals, r²SCAN+rVV10 was off by 0.38 eV on average (70% of their mean size), and too low in 16. On the same structures the error was 0.30 eV (55%) in rev-vdW-DF2, 0.28 eV (51%) in RPBE.", "In 94 random steps of this kind, a second search with two to four times the tries found a path more than 0.1 eV lower, or one with no barrier, in 6, where barriers averaged 1.0 eV. Six slower ones hadn't ended, and neither search can find a mechanism that wasn't among its routes.", "On our structures, mostly of non-metals, VASP's single points repeated 133 of r²SCAN+rVV10's barriers to 0.008 eV on average (1% of their mean size), and 159 reaction energies to 0.012 eV (1%). A finer k-mesh moved such values by under 0.01 eV on average (under 1%), and by 0.17 eV at most.", "Energies are electronic ones, extrapolated to no smearing, with no zero-point, thermal or entropy terms and no spin–orbit coupling. They hold for this slab and coverage, and the slab's size wasn't varied for this case."], "reacting_bonds": {"site_and_mechanism": "the molecule's H atom bonds to the surface group's C atom, and the rest of the molecule stays on the surface", "bonds_to_form": ["H131–C126"], "bonds_to_break": ["H130–H131", "In2–C126"], "pairs_that_the_search_drew_together": ["H130–In2"]}, "outcome": "One saddle was found on the path.", "values": [{"quantity": "barrier", "definition": "The energy of the saddle less that of the path's start.", "eV": {"r²SCAN+rVV10": 1.81, "HSE06-D3(BJ)": 1.83, "rev-vdW-DF2": 1.82, "RPBE": 1.9, "ωB97M-V": 1.9}, "agreement": "The slab's 4 methods with dispersion span 0.09 eV, or 5% of r²SCAN+rVV10's value.", "zero_point_term_to_add_eV": {"r²SCAN+rVV10": 0.0}}, {"quantity": "saddle's energy from the gas", "definition": "The energy of the saddle less that of the reactants apart. It's negative where the saddle lies below the gas's level.", "eV": {"r²SCAN+rVV10": 1.77, "HSE06-D3(BJ)": 1.75, "rev-vdW-DF2": 1.77, "RPBE": 1.92, "ωB97M-V": 1.84}, "agreement": "The slab's 4 methods with dispersion agree on the sign, and span 0.09 eV, or 5% of r²SCAN+rVV10's value. RPBE, without dispersion, has the same sign as r²SCAN+rVV10.", "zero_point_term_to_add_eV": {"r²SCAN+rVV10": 0.06}}, {"quantity": "reverse barrier", "definition": "The energy of the saddle less that of the path's end.", "eV": {"r²SCAN+rVV10": 2.35, "HSE06-D3(BJ)": 2.4, "rev-vdW-DF2": 2.28, "RPBE": 2.37, "ωB97M-V": 2.47}, "agreement": "The slab's 4 methods with dispersion span 0.19 eV, or 8% of r²SCAN+rVV10's value.", "zero_point_term_to_add_eV": {"r²SCAN+rVV10": -0.11}}, {"quantity": "adsorption energy", "definition": "The energy of the path's start less that of the reactants apart. It's negative where the gas binds, before it reacts. Only places near the reacting sites were searched.", "eV": {"r²SCAN+rVV10": -0.05, "HSE06-D3(BJ)": -0.08, "rev-vdW-DF2": -0.05, "RPBE": 0.02, "ωB97M-V": -0.07}, "agreement": "The slab's 4 methods with dispersion agree on the sign, and span 0.03 eV.", "zero_point_term_to_add_eV": {"r²SCAN+rVV10": 0.06}}, {"quantity": "reaction energy", "definition": "The energy of the products apart less that of the reactants apart. It's negative where the step releases energy. The surface after was relaxed from this path's end, and may not be in its lowest form.", "eV": {"r²SCAN+rVV10": -0.46, "HSE06-D3(BJ)": -0.49, "rev-vdW-DF2": -0.41, "RPBE": -0.51, "ωB97M-V": -0.49}, "agreement": "The slab's 4 methods with dispersion agree on the sign, and span 0.08 eV, or 17% of r²SCAN+rVV10's value. RPBE, without dispersion, has the same sign as r²SCAN+rVV10.", "zero_point_term_to_add_eV": {"r²SCAN+rVV10": 0.14}}, {"quantity": "reaction energy before anything leaves", "definition": "The energy of the path's end less that of the reactants apart.", "eV": {"r²SCAN+rVV10": -0.58, "HSE06-D3(BJ)": -0.65, "rev-vdW-DF2": -0.51, "RPBE": -0.45, "ωB97M-V": -0.63}, "agreement": "The slab's 4 methods with dispersion agree on the sign, and span 0.14 eV, or 24% of r²SCAN+rVV10's value. RPBE, without dispersion, has the same sign as r²SCAN+rVV10.", "zero_point_term_to_add_eV": {"r²SCAN+rVV10": 0.17}}, {"quantity": "desorption energy of what leaves", "definition": "The energy of the products apart less that of the path's end. It includes the surface's relaxation afterwards, and no barrier to it was searched for.", "eV": {"r²SCAN+rVV10": 0.12, "HSE06-D3(BJ)": 0.16, "rev-vdW-DF2": 0.1, "RPBE": -0.07, "ωB97M-V": 0.14}, "agreement": "The slab's 4 methods with dispersion agree on the sign, and span 0.06 eV, or 50% of r²SCAN+rVV10's value. RPBE, without dispersion, has the opposite sign to r²SCAN+rVV10.", "zero_point_term_to_add_eV": {"r²SCAN+rVV10": -0.03}}], "rate_constants": {"about": "log₁₀ of rates in s⁻¹ over one saddle at one site, by harmonic transition-state theory. Each takes its method's energies, and r²SCAN+rVV10's quantum vibrations of the atoms that the zero-point terms cover, with those under 50 cm⁻¹ raised to that. The spread is that of the methods with dispersion. It isn't the whole error, since tunnelling, other paths, anharmonic motion and the other atoms' entropy are left out. None is given where a barrier is too low for the theory, or from a molecule that the method binds by under 3kT. They haven't been checked against measurements, and aren't rates of growth or etching.", "tables": [{"of": "From the gas over the saddle. It's for a free site and an ideal gas at 1 Torr, and holds while adsorbed molecules mostly desorb again. None is given where they would mostly fill the site.", "rates": [{"celsius": 400, "log10_per_second": {"r²SCAN+rVV10": -9.2, "HSE06-D3(BJ)": -9.1, "rev-vdW-DF2": -9.2, "RPBE": -10.4, "ωB97M-V": -9.7}, "spread_in_decades": 0.6}, {"celsius": 550, "log10_per_second": {"r²SCAN+rVV10": -6.8, "HSE06-D3(BJ)": -6.7, "rev-vdW-DF2": -6.8, "RPBE": -7.7, "ωB97M-V": -7.2}, "spread_in_decades": 0.5}, {"celsius": 700, "log10_per_second": {"r²SCAN+rVV10": -5.1, "HSE06-D3(BJ)": -5.0, "rev-vdW-DF2": -5.1, "RPBE": -5.9, "ωB97M-V": -5.5}, "spread_in_decades": 0.5}]}]}, "states": {"about": "All of these are r²SCAN+rVV10's, unless a key names another method. An atom's number is its place in the cell, and a bonded neighbour is any atom within about 1.3 times the sum of the covalent radii, which at a saddle can be a mere contact. Energies count from the surface before the step, with any arriving gas far away. An imaginary wavenumber is from DFT's curvature along a direction that the optimiser's model gave, so its size is a lower limit. Stiff vibrations are the harmonic ones above 1300 cm⁻¹, of the atoms around the reacting bonds alone. A slab's gap and edges are those of the whole thin slab at its k-points, surface states and underside included, so they aren't the material's own. Those points omit Γ, so they can overstate even the slab's gap, and serve only to compare states. Where a molecule has no bound empty level, its LUMO is a state of its box. The dipole is the whole cell's, and is positive where its positive end is on top.", "in_order": [{"state": "the surface before the step", "is": "a minimum", "lengths_Å": {"In2–C126": 2.17}, "stiff_vibrations_per_cm": [1451, 1452, 2388, 3040, 3131, 3132], "bonded_neighbours_Å": {"In2": "C126 2.17, P3 2.73, In11 2.84, In10 2.84", "C126": "H129 1.09, H128 1.09, H127 1.09, In2 2.17"}, "bader_charges_e": {"In2": 0.66, "C126": -0.35}, "gap_eV": {"r²SCAN+rVV10": 1.34, "HSE06-D3(BJ)": 1.67}, "band_edges_from_the_vacuum_eV": {"r²SCAN+rVV10": {"highest_filled": -4.63, "lowest_empty": -3.3}, "HSE06-D3(BJ)": {"highest_filled": -4.75, "lowest_empty": -3.08}}, "dipole_e_Å": 0.31}, {"state": "the arriving gas", "is": "a molecule of H₂", "lengths_Å": {"H130–H131": 0.74}, "stiff_vibrations_per_cm": [4431], "bonded_neighbours_Å": {"H130": "H131 0.74", "H131": "H130 0.74"}, "bader_charges_e": {"H130": 0.0, "H131": 0.0}, "homo_lumo_gap_eV": {"r²SCAN+rVV10": 10.91, "HSE06-D3(BJ)": 11.48}}, {"state": "the path's start", "is": "a minimum", "energy_eV": -0.05, "lengths_Å": {"H131–C126": 3.38, "H130–H131": 0.74, "In2–C126": 2.17, "H130–In2": 3.93}, "stiff_vibrations_per_cm": [1452, 1453, 2389, 3040, 3130, 3136, 4374], "bonded_neighbours_Å": {"In2": "C126 2.17, P3 2.73, In11 2.84, In10 2.84", "C126": "H129 1.09, H128 1.09, H127 1.09, In2 2.17", "H130": "H131 0.74", "H131": "H130 0.74"}, "bader_charges_e": {"In2": 0.66, "C126": -0.35, "H130": 0.01, "H131": -0.02, "sum over the atoms from the gas": -0.01}, "gap_eV": {"r²SCAN+rVV10": 1.34, "HSE06-D3(BJ)": 1.67}, "dipole_e_Å": 0.31}, {"state": "the saddle", "is": "a saddle", "energy_eV": 1.77, "lengths_Å": {"H131–C126": 1.5, "H130–H131": 1.06, "In2–C126": 2.44, "H130–In2": 1.97}, "angles_deg": {"H130–H131–C126": 170, "In2–C126–H131": 51}, "imaginary_wavenumber_per_cm": 1548, "stiff_vibrations_per_cm": [1430, 1485, 1506, 1762, 2341, 3007, 3088, 3124], "bonded_neighbours_Å": {"In2": "H131 1.88, H130 1.97, C126 2.44, In11 2.79, In10 2.79", "C126": "H129 1.09, H127 1.09, H128 1.09, In2 2.44", "H130": "In2 1.97", "H131": "In2 1.88"}, "bader_charges_e": {"In2": 0.57, "C126": -0.39, "H130": -0.34, "H131": 0.17}, "gap_eV": {"r²SCAN+rVV10": 1.39, "HSE06-D3(BJ)": 1.74}, "dipole_e_Å": 0.21, "other_bonds_since_the_reactants": "In2–P3 parted"}, {"state": "the path's end", "is": "a minimum", "energy_eV": -0.58, "lengths_Å": {"H131–C126": 1.09, "H130–H131": 3.5, "In2–C126": 4.07, "H130–In2": 1.73}, "bonded_neighbours_Å": {"In2": "H130 1.73, P3 2.71, In11 2.83, In10 2.83", "C126": "H131 1.09, H127 1.09, H129 1.09, H128 1.09", "H130": "In2 1.73", "H131": "C126 1.09"}, "bader_charges_e": {"In2": 0.59, "C126": 0.0, "H130": -0.35, "H131": 0.0}, "gap_eV": {"r²SCAN+rVV10": 1.35, "HSE06-D3(BJ)": 1.69}, "dipole_e_Å": 0.2}, {"state": "the surface after the step", "is": "a minimum", "lengths_Å": {"H130–In2": 1.73}, "stiff_vibrations_per_cm": [1753, 2396], "bonded_neighbours_Å": {"In2": "H130 1.73, P3 2.71, In11 2.83, In10 2.83", "H130": "In2 1.73"}, "bader_charges_e": {"In2": 0.58, "H130": -0.35}, "gap_eV": {"r²SCAN+rVV10": 1.35, "HSE06-D3(BJ)": 1.7}, "band_edges_from_the_vacuum_eV": {"r²SCAN+rVV10": {"highest_filled": -4.73, "lowest_empty": -3.38}, "HSE06-D3(BJ)": {"highest_filled": -4.85, "lowest_empty": -3.15}}, "dipole_e_Å": 0.18}, {"state": "the leaving gas", "is": "a molecule of CH₄", "lengths_Å": {"H131–C126": 1.09}, "bonded_neighbours_Å": {"C126": "H131 1.09, H128 1.09, H127 1.09, H129 1.09", "H131": "C126 1.09"}, "bader_charges_e": {"C126": 0.02, "H131": -0.01}, "homo_lumo_gap_eV": {"r²SCAN+rVV10": 9.74, "HSE06-D3(BJ)": 10.18}}]}, "structures": {"about": "Positions in Å of the reacting groups and the atoms that hold them, with the vacuum along +z. The slab is periodic in its plane, so two bonded atoms may be printed a cell apart. The minima and saddles are r²SCAN+rVV10's.", "the path's start": "In2 8.40 7.07 16.14; P3 8.39 9.73 15.53; In10 6.23 6.28 14.48; In11 10.56 6.32 14.47; C126 8.39 7.02 18.31; H127 9.37 7.28 18.70; H128 7.65 7.72 18.70; H129 8.13 6.01 18.65; H130 10.06 3.81 17.57; H131 10.45 4.38 17.84", "the saddle": "In2 8.39 6.23 15.95; P3 8.39 10.29 15.80; In10 6.05 6.23 14.43; In11 10.73 6.28 14.43; C126 8.37 7.13 18.21; H127 9.25 6.99 18.85; H128 8.40 8.15 17.83; H129 7.46 7.01 18.80; H130 8.42 4.76 17.25; H131 8.40 5.70 17.75", "the path's end": "In2 8.39 7.07 16.11; P3 8.38 9.72 15.52; In10 6.24 6.28 14.46; In11 10.56 6.32 14.46; C126 4.97 8.41 17.86; H127 5.89 8.72 18.35; H128 4.96 8.79 16.84; H129 4.11 8.82 18.40; H130 8.40 7.03 17.84; H131 4.91 7.33 17.84"}, "run_times": ["relaxations with the learned potential PET-MAD and D3(BJ) (129 atoms): 41 s on 8 vCPUs (Intel Xeon).", "search for the step's paths with the learned potential PET-MAD and D3(BJ) (131 atoms): 2,420 s on 16 vCPUs (AMD EPYC).", "r²SCAN+rVV10 relaxation in our DFT code, with the learned potential PET-MAD choosing the steps, 4 runs (126 to 131 atoms): 62 to 653 s each on 16 vCPUs (AMD EPYC 9R45, Intel Xeon).", "r²SCAN+rVV10 single point in our DFT code, with a search for lower electronic states, 7 runs (126 to 131 atoms): 206 to 531 s each on 16 vCPUs (AMD EPYC, Intel Xeon, Intel Xeon 6975P-C, Intel Xeon Platinum 8488C).", "r²SCAN+rVV10 relaxation of a molecule in our DFT code, with the learned potential PET-MAD choosing the steps, 2 runs (2 to 5 atoms): 15 to 37 s each on 8 vCPUs (AMD EPYC, AMD EPYC 9755).", "r²SCAN+rVV10 single point of a molecule in our DFT code, with a search for lower electronic states, 2 runs (2 to 5 atoms): 18 to 26 s each on 8 vCPUs (AMD EPYC, AMD EPYC 9755).", "r²SCAN+rVV10 search for saddles and their ends in our DFT code, with the learned potential PET-MAD choosing the steps (131 atoms): 2,581 s on 16 vCPUs (AMD EPYC).", "rev-vdW-DF2 single point of a molecule in our DFT code, with a search for lower electronic states, 2 runs (2 to 5 atoms): 9 to 22 s each on 8 vCPUs (AMD EPYC, AMD EPYC 9755).", "RPBE single point of a molecule in our DFT code, with a search for lower electronic states, 2 runs (2 to 5 atoms): 6 to 11 s each on 8 vCPUs (AMD EPYC, AMD EPYC 9755).", "HSE06-D3(BJ) single point of a molecule in our DFT code, with a search for lower electronic states, 2 runs (2 to 5 atoms): 9 to 28 s each on 8 vCPUs (AMD EPYC, AMD EPYC 9755).", "ωB97M-V single point of a molecule in our DFT code, with a search for lower electronic states, 2 runs (2 to 5 atoms): 22 to 74 s each on 8 vCPUs (AMD EPYC, AMD EPYC 9755).", "rev-vdW-DF2 single point in our DFT code, with a search for lower electronic states (129 atoms): 256 s on 16 vCPUs (Intel Xeon).", "RPBE single point in our DFT code, with a search for lower electronic states (129 atoms): 107 s on 16 vCPUs (AMD EPYC 9R45).", "HSE06-D3(BJ) single point in our DFT code, with a search for lower electronic states (129 atoms): 1,309 s on 16 vCPUs (Intel Xeon).", "a run of our DFT code that needed more memory, 2 runs (126 to 129 atoms): 1,537 to 1,613 s each on 16 vCPUs (Intel Xeon).", "ωB97M-V single point in our DFT code, with a search for lower electronic states (129 atoms): 4,420 s on 32 vCPUs (AMD EPYC 9755).", "rev-vdW-DF2 single points on 4 structures in our DFT code, with a search for lower electronic states (131 atoms): 1,542 s on 16 vCPUs (Intel Xeon).", "RPBE single points on 4 structures in our DFT code, with a search for lower electronic states (131 atoms): 856 s on 16 vCPUs (Intel Xeon).", "HSE06-D3(BJ) single points on 4 structures in our DFT code, with a search for lower electronic states (131 atoms): 9,123 s on 16 vCPUs (Intel Xeon).", "ωB97M-V single points on 4 structures in our DFT code, with a search for lower electronic states (131 atoms): 8,141 s on 32 vCPUs (AMD EPYC).", "r²SCAN+rVV10 force constants by finite differences in our DFT code, 5 runs (126 to 131 atoms): 1,552 to 3,941 s each on 16 vCPUs (AMD EPYC, Intel Xeon).", "r²SCAN+rVV10 force constants by finite differences in our DFT code, 2 runs (2 to 5 atoms): 22 to 136 s each on 8 vCPUs (AMD EPYC, AMD EPYC 9755)."]}